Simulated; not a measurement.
{"formula": "Ba2SrB6O12", "space_group": "R-3c", "property": "Seebeck coefficient against doping and temperature", "of": {"carriers": "electrons"}, "method": {"name": "Boltzmann equation at a constant relaxation time, on HSE06's bands with spin–orbit coupling, as our own script fitted them to its levels and r²SCAN's", "program": "The DFT code and BoltzTraP2 26.3.1", "known_error": "In our only tests with gaps over 1 eV in r²SCAN, on three oxides and TiCoSb, whose gaps reach 2.2 eV, it fell short of all 14 measured coefficients, typically by a third. Our checks add no k-points between the lines that a note describes, so a value can occasionally be off by several times what they show, above all where many bands cross near an edge, as in a supercell."}, "notes": ["Each mass is that of one parabolic band with as many electrons and the same conductivity or Seebeck coefficient.", "The values without an axis are for grains of all orientations side by side.", "While one sign of carrier conducts, the coefficient depends on how the relaxation time changes with energy, and not on its length. The second set of values has scattering in proportion to the density of states, which in doped crystals missed measurements by more, nearly always falling short, and sometimes had the wrong sign.", "The highest power factor is sought among the dopings of 10¹⁷ to 10²¹ per cm³ that give the coefficient the carriers' own sign, and leave the Fermi level within 0.5 eV of the gap.", "Doping only moves the Fermi level in the static crystal's bands, which is crude at 10²¹ per cm³. Phonon drag and polarons are left out, and whether the crystal can be so doped or so heated isn't calculated.", "The remaining notes are on the crystal's structure and ground state.", "The gap in r²SCAN is typically 20 to 30% too narrow, by our tests."], "caution": "Some of these results are doubtful; see the notes after them.", "structure": {"cell": {"a": 7.206, "c": 37.129}, "sites": [["Ba", "12c", 0, 0, 0.148], ["Sr", "6a", 0, 0, 0.25], ["B", "36f", 0.0398, 0.2146, 0.4599], ["O", "36f", 0.0063, 0.2612, 0.7954], ["O", "36f", 0.0381, 0.2077, 0.5412]], "relaxed_in": "r²SCAN", "starting_structure": "a guess, made by putting other elements into another crystal's structure, and relaxing or resizing it with learned potentials"}, "values": {"net_doping_per_cm3": [1e+18, 1e+19, 1e+20, 1e+21], "seebeck_coefficient_microvolt_per_K": {"300 K": [-421, -229, -78, null], "600 K": [-512, -316, -138, null], "900 K": [-566, -369, -182, null]}, "seebeck_coefficient_with_scattering_by_density_of_states_microvolt_per_K": {"300 K": [-375, -186, -52, null], "600 K": [-463, -268, -98, null], "900 K": [-514, -318, -135, null]}, "seebeck_coefficient_by_axis_microvolt_per_K": {"a": {"300 K": [-421, -229, -77, null], "600 K": [-511, -315, -137, null], "900 K": [-564, -367, -180, null]}, "c": {"300 K": [-420, -229, -80, null], "600 K": [-513, -317, -140, null], "900 K": [-568, -371, -185, null]}}, "conductivity_over_relaxation_time_1e18_per_ohm_m_s": {"300 K": [0.05, 0.5, 4.8, null], "600 K": [0.048, 0.48, 4.6, null], "900 K": [0.046, 0.46, 4.5, null]}, "conductivity_over_relaxation_time_by_axis_1e18_per_ohm_m_s": {"a": {"300 K": [0.041, 0.41, 3.9, null], "600 K": [0.039, 0.39, 3.8, null], "900 K": [0.038, 0.37, 3.6, null]}, "c": {"300 K": [0.068, 0.67, 6.5, null], "600 K": [0.066, 0.66, 6.4, null], "900 K": [0.064, 0.64, 6.2, null]}}, "fermi_level_above_the_conduction_band_bottom_eV": {"300 K": [-0.06, 0.01, 0.13, null], "600 K": [-0.18, -0.05, 0.11, null], "900 K": [-0.32, -0.13, 0.08, null]}, "conductivity_mass_in_electron_masses": {"300 K": [0.57, 0.57, 0.59, null], "600 K": [0.59, 0.59, 0.61, null], "900 K": [0.61, 0.61, 0.63, null]}, "seebeck_mass_in_electron_masses": {"300 K": [0.57, 0.57, 0.59, null], "600 K": [0.58, 0.58, 0.58, null], "900 K": [0.59, 0.59, 0.59, null]}, "highest_power_factor_over_relaxation_time_1e10_W_per_m_K2_s": {"300 K": 3.2, "600 K": 8.9, "900 K": 16}, "doping_at_that_power_factor_per_cm3": {"300 K": 4e+19, "600 K": 1e+20, "900 K": 2e+20}, "seebeck_coefficient_at_that_power_factor_microvolt_per_K": {"300 K": -129, "600 K": -136, "900 K": -137}, "gap_of_these_bands_eV": 6.49}, "ground_state": {"method": "r²SCAN", "program": "dft", "energy_above_hull_meV_per_atom": 2, "magnetic_order": "none"}, "notes_on_the_results": {"notes": ["The bands are r²SCAN's, corrected by a fit to HSE06's own levels at 34 k-points. Near the edges the fit misses a point that is left out of it by about 4 meV, on average.", "The bands have a gap of 6.49 eV, against a gap of 5.37 eV in r²SCAN with spin–orbit coupling.", "The sums count the calculated bands' states within 1.2 eV of the band edges, with BoltzTraP2's limit on the Fermi function's argument (fd._FD_XMAX) set to 60. For the second set, our script finds the mean squared velocity at each energy in bins of 0.005 meV, on up to eight randomly shifted k-meshes.", "BoltzTraP2 interpolated the bands from 162 k-points that symmetry leaves distinct, and misses further points near the edges by about 2 meV. The crystal's lattice planes lie up to 12.4 Å apart, so each k-point near a band edge was put on a line of 12 across the zone, at right angles to those planes. As a check, the sums were repeated with lines of half as many, and with a Fourier series that is smoother from one line to the next, each time with other random shifts. That changes the given tables of Seebeck coefficients and conductivities by 3% or less, with a coefficient's size taken as at least 86 μV/K and at most 500.", "A null Seebeck coefficient at one doping is where the Fermi level would lie over 0.5 eV beyond the gap, which wasn't calculated."]}, "run_times": {"this_property": ["r²SCAN+SOC single point with band energies, 5 runs (42 atoms, 25 k-points): from 22 s (bands at 23 k-points) to 79 s (bands at 38 k-points) on 16 vCPUs, summing to 3.4 min.", "Gaussian-process model of a hybrid's correction to the bands, 3 runs: 1 s each on 4 vCPUs (AMD EPYC), summing to 3 s.", "HSE06+SOC single point with band energies, 5 runs (42 atoms, 16 k-points, bands at 6 k-points, light settings): 4.0 to 13 min each on 16 vCPUs, summing to 41 min.", "r²SCAN+SOC single point with band energies, 2 runs (42 atoms, 25 k-points): 95 s (bands at 49 k-points) and 2.7 min (bands at 48 k-points) on 16 vCPUs (Intel Xeon).", "BoltzTraP2, band interpolation and Boltzmann transport, 3 runs (42 atoms, 23 bands): from 13 s (114 irreducible k-points) to 18 s (162 irreducible k-points) on 4 vCPUs (AMD EPYC), summing to 48 s.", "Together these used 13 vCPU-hours."]}}